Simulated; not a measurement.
{"formula": "YVGe3", "space_group": "P6_3/mmc", "property": "Bader charges", "method": {"name": "r²SCAN, with Bader's analysis of the density", "program": "our DFT code", "known_error": "In our tests on over 100 crystals, our DFT code's and VASP's mean charges of an element differed by 0.01 e in the median, and by about 0.3 e at most, in perchlorates, where our DFT code's match a calculation with all the electrons."}, "notes": ["A Bader charge is not an oxidation state: in a salt it's usually smaller, and in an alloy it also counts how the atoms share the space.", "Our own script averages the atoms' charges, and gives any maximum of the density on a bond between two like atoms of a non-metal or metalloid to those atoms.", "Electrons between the atoms, as in an electride, count as an atom's unless the density has a maximum there.", "The remaining notes are on the crystal's structure and ground state.", "r²SCAN can give a metal moments that are too large, or that the real one lacks, and can choose the wrong order."], "values": {"mean_charges_e": {"Y": 1.74, "V": 0.86, "Ge": -0.86}, "mean_basin_volumes_Å3": {"Y": 15.7, "V": 11.4, "Ge": 21.8}}, "structure": {"cell": {"a": 6.153, "c": 5.648}, "sites": [["Y", "2c", "1/3", "2/3", 0.25], ["V", "2a", 0, 0, 0], ["Ge", "6h", 0.8026, 0.6052, 0.25]], "relaxed_in": "r²SCAN", "starting_structure": "a calculated one from the Alexandria database"}, "ground_state": {"method": "r²SCAN", "program": "our DFT code", "energy_above_hull_meV_per_atom": 31, "magnetic_order": "antiferromagnetic"}, "run_times": {"this_property": ["Our DFT code, r²SCAN single point with Bader charges (10 atoms, 576 k-points, spin-polarised): 27 s on 16 vCPUs (AMD EPYC)."]}}